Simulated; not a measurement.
{"material": "amorphous Si₇₁Zr₂₀B₉ oxide", "nominal_atomic_percent": {"B": 3.05, "O": 66.16, "Si": 24.03, "Zr": 6.77}, "how_its_cells_were_made": "The learned potential PET-MAD-S 1.6 cooled 6 melts of about 100 atoms (starting temperature 4300 to 4500 K) at 120 K/ps, with its pressure corrected to DFT's, to 45% of their starting temperature, and then to 300 K in a few ps. VASP, in r²SCAN+rVV10 without spin, then relaxed each glass's atoms and volume at 0 K. Springs kept the hot anions from pairing. So fast a quench leaves more disorder than a real glass has, and the composition may really crystallise or unmix.", "cell": "Number 5 of 6. One cell's values scatter about the glass's.", "atoms_in_the_cell": {"B": 4, "O": 68, "Si": 24, "Zr": 7}, "structure": {"method": "A learned potential's quench, last relaxed in r²SCAN+rVV10 by our DFT code.", "cubic_cell_side_angstrom": 11.13, "positions_angstrom": {"B": [[2.54, 5.15, 4.56], [4.05, 5.34, 2.65], [1.97, 10.38, 9.59], [3.47, 0.46, 8.23]], "O": [[3.23, 4.64, 3.52], [10.81, 8.35, 9.04], [8.79, 8.72, 5.19], [7.25, 1.63, 10.42], [10.26, 10.44, 2.15], [8.21, 8.67, 2.13], [10.63, 3.35, 7.49], [9.2, 5.86, 7.96], [10.88, 3.8, 0.92], [5.45, 1.2, 4.25], [5.42, 10.98, 11.1], [3.98, 5.13, 9.28], [9.6, 1.32, 6.12], [1.84, 6.92, 7.93], [4.46, 7.39, 6.12], [9.49, 9.41, 11.01], [0.62, 6.0, 1.93], [6.49, 3.41, 8.74], [0.86, 2.1, 5.69], [3.79, 2.23, 2.36], [0.27, 10.57, 6.73], [4.49, 6.58, 3.02], [0.67, 8.39, 0.44], [0.23, 5.78, 10.32], [0.5, 2.59, 9.9], [2.32, 9.16, 9.02], [2.24, 3.37, 0.55], [9.08, 3.23, 9.49], [6.22, 1.62, 1.77], [4.59, 2.7, 10.96], [4.89, 3.72, 6.8], [0.71, 10.51, 10.13], [4.35, 4.71, 1.5], [7.77, 2.26, 4.16], [2.36, 9.24, 5.31], [10.97, 7.68, 6.46], [7.46, 10.89, 5.05], [8.66, 3.95, 2.47], [3.35, 1.99, 5.42], [7.38, 4.19, 0.09], [3.01, 9.71, 0.62], [2.96, 7.14, 0.11], [10.75, 7.56, 3.83], [6.83, 6.56, 7.01], [7.9, 11.01, 1.07], [8.77, 10.24, 7.28], [7.61, 4.23, 6.49], [4.54, 1.27, 8.23], [5.35, 8.63, 1.06], [8.99, 6.21, 5.4], [5.55, 8.74, 3.97], [9.95, 3.59, 4.83], [6.5, 9.08, 6.7], [2.77, 0.34, 9.44], [1.16, 0.26, 3.56], [6.99, 5.92, 2.06], [2.07, 8.08, 2.55], [9.31, 5.86, 0.82], [0.65, 1.3, 1.15], [4.48, 10.81, 2.4], [2.91, 10.92, 7.14], [10.08, 1.75, 3.03], [10.13, 0.95, 8.58], [6.71, 1.81, 6.51], [2.54, 4.59, 5.77], [2.63, 3.09, 7.84], [5.06, 7.83, 8.59], [1.87, 6.37, 4.38]], "Si": [[0.95, 6.99, 3.14], [3.29, 3.26, 6.38], [6.45, 3.29, 7.06], [8.06, 4.96, 1.37], [7.57, 3.14, 10.02], [10.86, 5.4, 0.69], [6.69, 0.74, 0.49], [9.99, 0.15, 7.18], [4.98, 1.2, 2.73], [5.72, 7.73, 7.13], [8.97, 9.86, 1.36], [9.91, 7.55, 5.24], [2.21, 8.31, 0.89], [10.39, 2.52, 8.88], [3.76, 3.24, 1.09], [8.17, 5.73, 6.73], [4.57, 10.03, 0.97], [10.96, 9.18, 10.43], [10.54, 2.65, 6.0], [7.84, 9.7, 6.06], [6.88, 1.24, 5.0], [0.79, 2.7, 0.36], [0.0, 0.64, 2.5], [9.12, 2.9, 3.59]], "Zr": [[3.41, 6.95, 9.3], [3.82, 8.06, 4.4], [4.22, 3.14, 9.07], [1.51, 8.93, 7.11], [11.01, 6.48, 8.48], [1.99, 0.53, 5.38], [6.45, 7.79, 2.44]]}}, "density": {"method": "The volume that VASP's r²SCAN+rVV10 gave after the learned potential's quench.", "known_error": "It was 4% from the measured density (root mean square) in 45 oxide glasses and dense films.", "g_per_cm3": 2.94}, "thermal_conductivity": {"method": "Calculated by the harmonic theory of Allen and Feldman, in r²SCAN+rVV10 without spin, by our plane-wave PAW DFT code. That relaxed the cell's atoms again at its volume, to 0.003 eV/Å, and found its force constants by perturbation theory, at 500 eV and Γ. They were interpolated to 4×4×4 wavevectors, with the long-ranged forces of the Born charges. A mode's diffusivity sums its couplings to the others by the heat flux, and we gave that sum's delta function a Gaussian's standard deviation of 1.4 meV, which is four spacings of the lower half of the modes. The modes have Bose–Einstein statistics, and the structure is frozen at every temperature. Anharmonicity, the long free paths of sound waves, any electrons' heat and a film's interfaces are left out.", "known_error": "It usually reads low, and it failed its check on films. For about 55 bulk oxide glasses at room temperature, it gave a median 0.8 of the measured value, and 0.65 to 1.1 for eight in ten. About a quarter of those were measured as diffusivities, which we multiplied by our own heat capacities. For 19 oxide and nitride films the median was 0.8 too, but that range was 0.5 to 1.6, and it predicted the changes between one laboratory's films no better than assuming none. In–Zn and In–Ga–Zn oxides read 0.45 to 0.75, and no oxide of Hf or Zr could be checked. Other temperatures are nearly unchecked, and the cold values can be much lower still, as Si₃N₄'s was at 100 K.", "at_300_k_w_per_m_k": 0.784, "along_x_y_and_z_at_300_k_w_per_m_k": [0.797, 0.764, 0.791], "by_temperature_w_per_m_k": {"100 K": 0.407, "150 K": 0.555, "200 K": 0.656, "250 K": 0.729, "300 K": 0.784, "400 K": 0.861, "500 K": 0.91, "600 K": 0.942}}, "dielectric_response": {"method": "Perturbation theory in r²SCAN+rVV10 by our DFT code, on a shifted 2×2×2 mesh, with the ions' part from the harmonic modes at Γ. One soft mode can dominate that part in a cell.", "known_error": "These weren't themselves checked against measurements. In 356 oxide cells both constants were a median 2% above those of a method in VASP, whose static constant erred by about 25% against measured oxides. That one was 1.6 to 1.8 times too high for five of nine films with much La or Zr, and only 0.4 to 0.6 of the four highest measured constants, those of Nb₂O₅, SrTa₂O₆, LaLuO₃ and a bismuth borate.", "electronic_dielectric_constant": 2.66, "static_dielectric_constant": 6.28, "mean_born_charges_e": {"B": 2.25, "O": -1.79, "Si": 3.41, "Zr": 4.45}}, "run_times": ["r²SCAN+rVV10 relaxation, perturbation theory with a field and Allen–Feldman sums in our DFT code (103 atoms): 467 s on 16 vCPUs (AMD EPYC)."]}